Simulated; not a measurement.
{"formula": "Ga4SnS7", "space_group": "Pc", "property": "the gap and the moments in a hybrid functional", "method": {"name": "a hybrid functional, starting from the crystal as relaxed in r²SCAN", "program": "dft", "settings": {"hybrid": "r2SCANh"}, "run_in": "r²SCANh", "as_run": ["The DFT code calculated the crystal as relaxed in r²SCAN, with no atom moved, in r²SCANh, which has 10% exact exchange at every range, with the rest of exchange and correlation from r²SCAN."], "in_general": "Bands and any moments are made self-consistent in the hybrid from the ground state's magnetic order, with atoms held and without spin–orbit coupling. The less a crystal screens, the more exact exchange it needs. In our tests against 125 nonmagnetic solids' measured gaps, HSE06 was mostly nearer where PBE0 gave under 5 eV, which averaged 0.5 too wide. PBE0 was nearer above. Beyond 6.5 eV both fell short. The DFT code gives the levels and the moments, and our own scripts find the band edges among them."}, "notes": ["The DFT code calculated the crystal as relaxed in r²SCAN, with no atom moved, in r²SCANh, which has 10% exact exchange at every range, with the rest of exchange and correlation from r²SCAN."], "values": {"band_gap_by_r²SCANh_in_eV": 3.29}, "structure": {"cell": {"a": 7.31, "b": 6.42, "c": 12.515, "beta": 106.36}, "sites": [["Ga", "2a", 0, 0.0605, 0], ["Ga", "2a", 0.2491, 0.4251, 0.508], ["Ga", "2a", 0.3703, 0.2469, 0.2424], ["Ga", "2a", 0.5044, 0.0726, 0.0022], ["Sn", "2a", 0.8489, 0.3677, 0.1984], ["S", "2a", 0.0916, 0.0642, 0.1915], ["S", "2a", 0.2163, 0.2435, 0.9294], ["S", "2a", 0.3629, 0.4198, 0.6924], ["S", "2a", 0.4771, 0.2628, 0.4367], ["S", "2a", 0.6029, 0.0608, 0.1935], ["S", "2a", 0.7325, 0.2586, 0.9565], ["S", "2a", 0.9626, 0.2702, 0.4358]], "relaxed_in": "r²SCAN", "starting_structure": "a measured one from the Crystallography Open Database"}, "notes_on_the_results": {"notes": ["Band gap (r²SCANh): 3.29 eV, indirect, from the zone-boundary point k = (0.5, 0, 0) to Γ. The least direct gap is 3.51 eV, at Γ. r²SCAN's own gap is 2.70 eV, and its least direct gap is 2.91 eV. Here k is in the reciprocal axes of the conventional cell."]}, "run_times": {"this_calculation": ["r²SCANh single point with band energies (24 atoms, 24 k-points, bands at 4 k-points): 48 s on 32 vCPUs (AMD EPYC)."]}}